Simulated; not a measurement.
{"formula": "MnGa2AsO8", "space_group": "Cmmm", "property": "Bader charges", "method": {"name": "r²SCAN+U (U = 1.7 eV on Mn), with Bader's analysis of the density", "program": "our DFT code", "known_error": "In our tests on over 100 crystals, our DFT code's and VASP's mean charges of an element differed by 0.01 e in the median, and by about 0.3 e at most, in perchlorates, where our DFT code's match a calculation with all the electrons."}, "notes": ["Sites are numbered by element in the order of the structure's list, and are given only where an element's atoms differ by 0.05 e or more.", "A Bader charge is not an oxidation state: in a salt it's usually smaller, and in an alloy it also counts how the atoms share the space.", "Our own script averages the atoms' charges, and gives any maximum of the density on a bond between two like atoms of a non-metal or metalloid to those atoms.", "Electrons between the atoms, as in an electride, count as an atom's unless the density has a maximum there.", "The remaining notes are on the crystal's structure and ground state.", "r²SCAN+U can choose the wrong magnetic order, or give one to a crystal that really has none."], "caution": "The crystal's structure or ground state is in some doubt; see the notes after the results.", "structure": {"cell": {"a": 6.196, "b": 6.443, "c": 5.8}, "sites": [["Mn", "2a", 0, 0, 0], ["Ga", "4l", 0, 0.5, 0.2511], ["As", "2d", 0, 0, 0.5], ["O", "4g", 0.2987, 0, 0], ["O", "4h", 0.2936, 0, 0.5], ["O", "8n", 0, 0.1857, 0.2581]], "relaxed_in": "r²SCAN+U (U = 1.7 eV on Mn)", "starting_structure": "a calculated one from the Alexandria database"}, "values": {"mean_charges_e": {"Mn": 2.07, "Ga": 2.07, "As": 2.92, "O": -1.14}, "charges_of_unlike_sites_e": {"O1": -1.1, "O2": -1.22, "O3": -1.12}, "mean_basin_volumes_Å3": {"Mn": 6.7, "Ga": 6.7, "As": 5.9, "O": 11.2}}, "ground_state": {"method": "r²SCAN+U", "program": "our DFT code", "energy_above_hull_meV_per_atom": 93, "magnetic_order": "ferromagnetic"}, "notes_on_the_results": {"notes": ["The remaining notes are on the crystal's structure and ground state.", "The ground state's Fermi level lies about 0.6 eV below a gap of about 1.5 eV, with 1 hole between them for every 12 atoms.", "The crystal comes out as a metal with its U, which suits insulators: a U favours moments, and an order of charges or orbitals that would open a gap can be missed."]}, "run_times": {"this_property": ["Our DFT code, r²SCAN+U single point with Bader charges (12 atoms, 768 k-points, spin-polarised): 40 s on 16 vCPUs (AMD EPYC)."]}}